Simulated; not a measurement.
{"formula": "CaO2", "space_group": "Pna2_1", "property": "shifts of the vibrations at Γ with pressure", "method": {"name": "harmonic modes at Γ, from force constants by perturbation theory in r²SCAN, in cells with 2% less and more volume, with the shape and atoms relaxed", "program": "The DFT code, with our own scripts for the modes and their slopes", "known_error": "In our tests on 14 insulators without moments, half of 62 measured slopes, all under 10 cm⁻¹ per GPa, were met within 0.4, and nine in ten within 1.1."}, "notes": ["A Grüneisen parameter is −d ln ν/d ln V, and a slope is that times the frequency over the bulk modulus, both at zero pressure and 0 K.", "In our tests, two codes' Grüneisen parameters differed by up to 0.15 for lines above 170 cm⁻¹, and mostly by up to 0.4 for those from 90 to 150, and none under 90 was compared. For a line near 90 cm⁻¹ that pressure softens fast, they were −5.9 and −4.4.", "Polar modes are taken at their transverse frequencies.", "The remaining notes are on the crystal's structure and ground state.", "The gap in r²SCAN is typically 20 to 30% too narrow, by our tests."], "structure": {"cell": {"a": 7.035, "b": 3.581, "c": 5.908}, "sites": [["Ca", "4a", 0.1264, 0.1534, 0], ["O", "4a", 0.081, 0.3492, 0.3933], ["O", "4a", 0.1653, 0.1592, 0.5946]], "relaxed_in": "r²SCAN", "starting_structure": "a calculated one from the Open Quantum Materials Database"}, "values": {"highest_mode_slope_cm-1_per_GPa": 4.6, "highest_mode_gruneisen_parameter": 0.53, "least_gruneisen_parameter_of_modes_from_50_cm-1": 0.0, "modes": [{"frequency_cm-1": 139, "symmetry": "A1", "allowed_in": "Raman and infrared", "gruneisen_parameter": 0.0, "slope_cm-1_per_GPa": 0.0, "kinetic_energy_and_motion": "Ca 63%, O 37%"}, {"frequency_cm-1": 139, "symmetry": "A2", "allowed_in": "Raman", "gruneisen_parameter": 0.4, "slope_cm-1_per_GPa": 0.5, "kinetic_energy_and_motion": "Ca 68%, O 32%"}, {"frequency_cm-1": 177, "symmetry": "A2", "allowed_in": "Raman", "gruneisen_parameter": 0.54, "slope_cm-1_per_GPa": 0.9, "kinetic_energy_and_motion": "Ca 77%, O 23%"}, {"frequency_cm-1": 182, "symmetry": "B1", "allowed_in": "Raman and infrared", "gruneisen_parameter": 1.06, "slope_cm-1_per_GPa": 1.9, "kinetic_energy_and_motion": "Ca 88%"}, {"frequency_cm-1": 184, "symmetry": "A1", "allowed_in": "Raman and infrared", "gruneisen_parameter": 1.6, "slope_cm-1_per_GPa": 2.9, "kinetic_energy_and_motion": "Ca 90%"}, {"frequency_cm-1": 184, "symmetry": "B2", "allowed_in": "Raman and infrared", "gruneisen_parameter": 0.31, "slope_cm-1_per_GPa": 0.6, "kinetic_energy_and_motion": "Ca 66%, O 34%"}, {"frequency_cm-1": 208, "symmetry": "B2", "allowed_in": "Raman and infrared", "gruneisen_parameter": 2.13, "slope_cm-1_per_GPa": 4.4, "kinetic_energy_and_motion": "O 80%, Ca 20%"}, {"frequency_cm-1": 231, "symmetry": "A1", "allowed_in": "Raman and infrared", "gruneisen_parameter": 2.17, "slope_cm-1_per_GPa": 5.0, "kinetic_energy_and_motion": "O 69%, Ca 31%; shifts O₂ groups"}, {"frequency_cm-1": 233, "symmetry": "A2", "allowed_in": "Raman", "gruneisen_parameter": 1.67, "slope_cm-1_per_GPa": 3.8, "kinetic_energy_and_motion": "O 96%; shifts O₂ groups"}, {"frequency_cm-1": 248, "symmetry": "B1", "allowed_in": "Raman and infrared", "gruneisen_parameter": 1.97, "slope_cm-1_per_GPa": 4.8, "kinetic_energy_and_motion": "O 59%, Ca 41%; shifts O₂ groups"}, {"frequency_cm-1": 261, "symmetry": "B1", "allowed_in": "Raman and infrared", "gruneisen_parameter": 2.5, "slope_cm-1_per_GPa": 6.5, "kinetic_energy_and_motion": "O 53%, Ca 47%"}, {"frequency_cm-1": 266, "symmetry": "B2", "allowed_in": "Raman and infrared", "gruneisen_parameter": 1.38, "slope_cm-1_per_GPa": 3.6, "kinetic_energy_and_motion": "Ca 51%, O 49%"}, {"frequency_cm-1": 267, "symmetry": "A2", "allowed_in": "Raman", "gruneisen_parameter": 1.79, "slope_cm-1_per_GPa": 4.7, "kinetic_energy_and_motion": "O 57%, Ca 43%"}, {"frequency_cm-1": 277, "symmetry": "A1", "allowed_in": "Raman and infrared", "gruneisen_parameter": 2.61, "slope_cm-1_per_GPa": 7.2, "kinetic_energy_and_motion": "O 76%, Ca 24%; shifts O₂ groups"}, {"frequency_cm-1": 283, "symmetry": "B1", "allowed_in": "Raman and infrared", "gruneisen_parameter": 1.37, "slope_cm-1_per_GPa": 3.9, "kinetic_energy_and_motion": "O 70%, Ca 30%; shifts O₂ groups"}, {"frequency_cm-1": 298, "symmetry": "A2", "allowed_in": "Raman", "gruneisen_parameter": 1.75, "slope_cm-1_per_GPa": 5.2, "kinetic_energy_and_motion": "O 70%, Ca 30%"}, {"frequency_cm-1": 302, "symmetry": "B2", "allowed_in": "Raman and infrared", "gruneisen_parameter": 2.04, "slope_cm-1_per_GPa": 6.1, "kinetic_energy_and_motion": "O 73%, Ca 27%; shifts O₂ groups"}, {"frequency_cm-1": 311, "symmetry": "A2", "allowed_in": "Raman", "gruneisen_parameter": 1.71, "slope_cm-1_per_GPa": 5.3, "kinetic_energy_and_motion": "O 70%, Ca 30%"}, {"frequency_cm-1": 313, "symmetry": "A1", "allowed_in": "Raman and infrared", "gruneisen_parameter": 1.74, "slope_cm-1_per_GPa": 5.4, "kinetic_energy_and_motion": "O 83%, Ca 17%"}, {"frequency_cm-1": 314, "symmetry": "B1", "allowed_in": "Raman and infrared", "gruneisen_parameter": 1.36, "slope_cm-1_per_GPa": 4.2, "kinetic_energy_and_motion": "O 79%, Ca 21%"}, {"frequency_cm-1": 324, "symmetry": "B2", "allowed_in": "Raman and infrared", "gruneisen_parameter": 1.71, "slope_cm-1_per_GPa": 5.5, "kinetic_energy_and_motion": "O 68%, Ca 32%"}, {"frequency_cm-1": 330, "symmetry": "A1", "allowed_in": "Raman and infrared", "gruneisen_parameter": 1.82, "slope_cm-1_per_GPa": 6.0, "kinetic_energy_and_motion": "O 87%; turns O₂ groups"}, {"frequency_cm-1": 338, "symmetry": "B2", "allowed_in": "Raman and infrared", "gruneisen_parameter": 1.37, "slope_cm-1_per_GPa": 4.6, "kinetic_energy_and_motion": "O 77%, Ca 23%; turns O₂ groups"}, {"frequency_cm-1": 339, "symmetry": "A2", "allowed_in": "Raman", "gruneisen_parameter": 1.69, "slope_cm-1_per_GPa": 5.7, "kinetic_energy_and_motion": "O 80%, Ca 20%"}, {"frequency_cm-1": 345, "symmetry": "B1", "allowed_in": "Raman and infrared", "gruneisen_parameter": 1.15, "slope_cm-1_per_GPa": 3.9, "kinetic_energy_and_motion": "O 95%; turns O₂ groups"}, {"frequency_cm-1": 360, "symmetry": "A1", "allowed_in": "Raman and infrared", "gruneisen_parameter": 1.17, "slope_cm-1_per_GPa": 4.2, "kinetic_energy_and_motion": "O 94%; turns O₂ groups"}, {"frequency_cm-1": 361, "symmetry": "B1", "allowed_in": "Raman and infrared", "gruneisen_parameter": 1.66, "slope_cm-1_per_GPa": 5.9, "kinetic_energy_and_motion": "O 88%; turns O₂ groups"}, {"frequency_cm-1": 399, "symmetry": "B2", "allowed_in": "Raman and infrared", "gruneisen_parameter": 1.21, "slope_cm-1_per_GPa": 4.8, "kinetic_energy_and_motion": "O 75%, Ca 25%; shifts O₂ groups"}, {"frequency_cm-1": 404, "symmetry": "A2", "allowed_in": "Raman", "gruneisen_parameter": 1.09, "slope_cm-1_per_GPa": 4.3, "kinetic_energy_and_motion": "O 73%, Ca 27%; shifts O₂ groups"}, {"frequency_cm-1": 866, "symmetry": "B1", "allowed_in": "Raman and infrared", "gruneisen_parameter": 0.5, "slope_cm-1_per_GPa": 4.3, "kinetic_energy_and_motion": "O 100%; stretches O–O"}, {"frequency_cm-1": 871, "symmetry": "A2", "allowed_in": "Raman", "gruneisen_parameter": 0.52, "slope_cm-1_per_GPa": 4.4, "kinetic_energy_and_motion": "O 100%; stretches O–O"}, {"frequency_cm-1": 882, "symmetry": "B2", "allowed_in": "Raman and infrared", "gruneisen_parameter": 0.51, "slope_cm-1_per_GPa": 4.5, "kinetic_energy_and_motion": "O 100%; stretches O–O"}, {"frequency_cm-1": 888, "symmetry": "A1", "allowed_in": "Raman and infrared", "gruneisen_parameter": 0.53, "slope_cm-1_per_GPa": 4.6, "kinetic_energy_and_motion": "O 100%; stretches O–O"}], "bulk_modulus_GPa": 101, "percent_change_of_axes_for_1_percent_of_volume": {"a": 0.33, "b": 0.33, "c": 0.34}}, "ground_state": {"method": "r²SCAN", "program": "dft", "energy_above_hull_meV_per_atom": 0, "magnetic_order": "none"}, "notes_on_the_results": {"notes": ["A separate calculation of its harmonic spectrum, by frozen waves, found no imaginary mode at its own wavevectors."]}, "run_times": {"this_property": ["r²SCAN relaxation in a fixed cell, 6 runs (12 atoms, 270 k-points): from 8 s (1 step) to 15 s (4 steps) on 16 vCPUs (AMD EPYC), summing to 68 s.", "r²SCAN DFPT Γ-point phonons with their ground state, 3 runs (12 atoms, 60 k-points): 15 to 19 s each on 16 vCPUs (Intel Xeon), summing to 51 s.", "Together these used 32 vCPU-minutes."]}}